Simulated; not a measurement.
{"formula": "Cu2CdIn2Se5", "space_group": "Cm", "property": "lattice thermal conductivity", "of": {"temperature_K": 300}, "method": {"name": "the phonons' Boltzmann equation with three-phonon, four-phonon and isotope scattering but none by electrons, and wave-like tunnelling between branches, on forces from r²SCAN+rVV10", "program": "The DFT code, phono3py 4.13 and FourPhonon 1.3, with our own scripts for the force constants", "known_error": "In our test of r²SCAN near 300 K on 44 crystals that are bonded in three dimensions, it lay typically 13% above single crystals' measured values and 50% above polycrystals', and one in ten was off by a factor of 2. None of those was a metal or a magnet, or held hydrogen."}, "notes": ["The crystal is taken as perfectly ordered, and any mixing of its elements on one kind of site, as in a solid solution, would usually lower the conductivity, and greatly if their masses differ widely.", "The conductivity is a mean over directions, for the perfect lattice as it is at 0 K, whether or not that survives to this temperature.", "The force constants were fitted to the forces in 142 randomly displaced supercells, without the long-range forces of Born charges, which need a gap.", "The strongest bonds set the cubic forces' share, which says little of a loosely held atom.", "The carriers' medians are weighted by the heat that each mode carries, and that of the free path needn't be the product of the other two. These medians follow whichever modes still carry the heat, so more scattering can raise them.", "Branches are counted from the lowest at each wavevector.", "The phonons' mesh has 990 wavevectors, and a listed mode's share of the heat is that of all its equivalent wavevectors together. The modes nearest Γ also stand for the longer waves that the mesh misses, so their shares, and those of the lowest frequencies, depend on the mesh. The four-phonon rates are sampled at random, so the lifetime and share of a mode that is scattered mostly that way can be far off.", "Tunnelling between branches is in the conductivity, and is left out of the shares of the heat and of the medians.", "The grains' walls are taken to scatter every phonon. The values by axis within one grain have the bulk crystal's tunnelling.", "An element's sites are numbered in the order in which the structure lists them.", "The heat capacity and the diffusivity too are the vibrations' alone.", "The supercells' electrons are smeared by 0.2 eV, which weakens any anomaly that comes from the Fermi surface.", "Wavevectors q are in the reciprocal axes of the conventional cell.", "The remaining notes are on the crystal's structure and ground state.", "r²SCAN+rVV10 puts Cu's and Ag's filled d levels too high, so such a compound's gap is typically 0.6 to 1.1 eV too narrow, and can close."], "values": {"conductivity_W_per_m_K": 4.5, "conductivity_by_axis_W_per_m_K": {"a": 4.5, "b": 4.7, "c": 4.3}, "isotopically_pure_conductivity_W_per_m_K": 4.5, "conductivity_in_100_nm_grains_W_per_m_K": 2.1, "conductivity_by_axis_within_one_100_nm_grain_W_per_m_K": {"a": 1.9, "b": 2.5, "c": 1.9}, "frequency_below_which_heat_is_carried_in_100_nm_grains_cm-1": {"50%": 36, "90%": 88}, "percent_of_heat_by_the_lowest_three_branches_in_100_nm_grains": 59, "lattice_thermal_diffusivity_mm2_per_s": 2.8, "isochoric_heat_capacity_MJ_per_m3_K": 1.59, "heat_carriers": {"median_free_path_nm": 150, "median_speed_km_per_s": 2.0, "median_lifetime_ps": 70, "percent_of_heat_capacity_that_carries_half_the_heat": 0.47}, "frequency_below_which_heat_is_carried_cm-1": {"50%": 26, "90%": 63}, "percent_of_heat_by_frequency_cm-1": {"0 to 20": 27, "20 to 30": 33, "30 to 40": 19, "40 to 50": 6, "50 to 60": 3, "60 to 70": 3, "70 to 80": 2, "80 to 90": 2, "over 90": 4}, "percent_of_heat_by_branch": {"1": 28, "2": 30, "3": 20, "4": 5, "5": 2, "6": 1, "7 to 30": 14}, "modes_that_carry_the_most_heat": [{"branch": 3, "at": "q = (0, 0, 1/11)", "equivalent_wavevectors": 2, "frequency_cm-1": 21, "speed_km_per_s": 3.9, "lifetime_ps": 180, "percent_of_heat": 3.6}, {"branch": 3, "at": "q = (1/3, 0, 0)", "equivalent_wavevectors": 2, "frequency_cm-1": 22, "speed_km_per_s": 3.9, "lifetime_ps": 170, "percent_of_heat": 3.5}, {"branch": 3, "at": "q = (1/3, 0, −1/11)", "equivalent_wavevectors": 2, "frequency_cm-1": 26, "speed_km_per_s": 4.0, "lifetime_ps": 120, "percent_of_heat": 2.6}, {"branch": 2, "at": "q = (1/3, 0, 0)", "equivalent_wavevectors": 2, "frequency_cm-1": 12, "speed_km_per_s": 2.2, "lifetime_ps": 340, "percent_of_heat": 2.3}, {"branch": 2, "at": "q = (0, 1/15, 0)", "equivalent_wavevectors": 2, "frequency_cm-1": 12, "speed_km_per_s": 2.2, "lifetime_ps": 340, "percent_of_heat": 2.3}, {"branch": 3, "at": "q = (1/3, 1/15, 0)", "equivalent_wavevectors": 4, "frequency_cm-1": 28, "speed_km_per_s": 3.6, "lifetime_ps": 71, "percent_of_heat": 2.2}, {"branch": 2, "at": "q = (0, 1/15, 1/11)", "equivalent_wavevectors": 4, "frequency_cm-1": 15, "speed_km_per_s": 2.1, "lifetime_ps": 180, "percent_of_heat": 2.0}, {"branch": 3, "at": "q = (0, 1/15, 1/11)", "equivalent_wavevectors": 4, "frequency_cm-1": 31, "speed_km_per_s": 3.7, "lifetime_ps": 59, "percent_of_heat": 2.0}], "heat_capacity_weighted_anharmonic_linewidth_percent_of_frequency": 3.7, "cubic_forces_at_classical_thermal_displacements_percent_of_harmonic": 23, "four_phonon_percent_of_heat_carrying_phonons_scattering": 24, "tunnelling_percent_of_conductivity": 3}, "structure": {"cell": {"a": 21.541, "b": 4.139, "c": 5.826, "beta": 105.61}, "sites": [["Cu", "2a", 0, 0, 0], ["Cu", "2a", 0.1914, 0, 0.1984], ["Cd", "2a", 0.4007, 0, 0.417], ["In", "2a", 0.5951, 0, 0.6087], ["In", "2a", 0.7939, 0, 0.8169], ["Se", "2a", 0.0953, 0, 0.3332], ["Se", "2a", 0.288, 0, 0.5324], ["Se", "2a", 0.4988, 0, 0.7927], ["Se", "2a", 0.6948, 0, 0.9895], ["Se", "2a", 0.9031, 0, 0.1385]], "relaxed_in": "r²SCAN+rVV10", "starting_structure": "a calculated one, made by putting other elements into a structure from the Materials Project or the Crystallography Open Database and relaxing it with the learned potential PET-OMat"}, "ground_state": {"method": "r²SCAN+rVV10", "program": "dft", "energy_above_hull_meV_per_atom": 11, "magnetic_order": "none"}, "notes_on_the_results": {"notes": ["In r²SCAN+rVV10 the crystal has no gap, or one of under 0.1 eV. Heat that electrons carry, which is most of a good metal's, is left out, and so is their scattering of phonons. In our test, InAs, InSb and black phosphorus, whose calculated gaps are under 0.1 eV, came within 13% of their measured conductivities. Cu, TiC and θ-TaN came within 15% of the lattice's part in published calculations that have that scattering, but W was 4 times as high. Al was about 2 to 3.5 times as high as published even without it. TiN, HfN, TaC and NbC, which were checked for their high values, were 4 to 9 times as high as published lattice parts.", "The conductivity would be 36% higher without four-phonon scattering, and unchanged in the relaxation-time approximation.", "Our own correction for the longest sound waves, which phono3py's mesh samples poorly, gives 15% of the conductivity.", "Tunnelling isn't calculated again for the mean values without four-phonon scattering, with one isotope of each element and in grains, but is held at 0.14 W/(m K).", "By the fitted force constants, the lowest optical mode at Γ is 35 cm⁻¹, moving the atoms mostly along b, with 37% of its kinetic energy on Se (14% on Se5), 31% on Cd, 21% on In (14% on In1) and 11% on Cu; and the lowest mode of the waves that double the cell, at the zone-boundary point q = (1, 0, 0), is 21 cm⁻¹, moving the atoms mostly along b, with 44% of its kinetic energy on Se (16% on Se4 and 12% on Se2), 33% on In (19% on In2 and 14% on In1) and 16% on Cu (14% on Cu2). Under 40 cm⁻¹ the fit can be off by tens of cm⁻¹, and can hide a weak instability.", "A separate calculation of its harmonic spectrum, by frozen waves, found no imaginary mode at its own wavevectors."]}, "run_times": {"this_property": ["Drawing of randomly displaced supercells: 1 s on 4 vCPUs (AMD EPYC).", "r²SCAN+rVV10 single point, 146 runs: from 17 s (30 atoms, 20 k-points) to 1.7 min (50 atoms, 24 k-points) on 16 vCPUs (AMD EPYC), summing to 2.0 h.", "phono3py and FourPhonon, phonon Boltzmann transport with three-phonon scattering and randomly sampled four-phonon processes, after a fit of force constants to given forces (10 atoms, 990 three-phonon q-points): 7.0 min on 16 vCPUs (AMD EPYC).", "Together these used 33 vCPU-hours."]}}